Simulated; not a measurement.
{"material": "amorphous Hf₀.₈In₀.₂O₁.₉ on GaN", "family": "amorphous insulators on GaN and silicon carbide", "design": {"channel": "GaN", "host": "Hf", "guest": "In", "share": 0.2, "nitrogen": 0}, "what": "one periodic stack of amorphous Hf₀.₈In₀.₂O₁.₉ and GaN(0001), with two interfaces", "formula": "Ga120Hf32In8H18N120O85", "method": "Quenched from the melt with the learned potential PET-MAD, and partly relaxed in r²SCAN with the channel's inner planes held. The barriers use this stack's line-up, HSE06 edges for the channel, and dielectric-dependent PBE0 edges for the vibrating glass. The channel is two mirrored halves, whose backs are capped with hydrogen and face each other across a gap.", "check_against_measurements": {"summary": "Barriers for holes were compared with 18 photoemission values from three groups, mostly of simple oxides on GaN. A change of insulator within one group's values was 0.63 eV off, against 1.03 eV for predicting no change, but among the metal oxides alone it was hardly better than predicting no change. Barriers for electrons failed the same check (1.6 eV off, no better than no change), and oxynitrides, the interface's own dipole and the other properties are unchecked.", "properties": {"barrier for holes": {"bar": "missed, with an error in a change of 0.63 eV, where 0.5 was allowed and predicting no change gives 1.03", "least_change_taken_as_resolved": "0.65 eV"}}, "failed": {"barrier for electrons": "an error in a change of 1.63 eV, against a bar of 0.50 and 1.60 for predicting no change"}}, "known_limit": "Against 12 measured cases on GaN and SiC, ten of this method's conduction edges were within about 0.8 eV, as often high as low. MgO's was about 3 eV too low, and that of an oxide of Al and Ti 1.5 eV too high. So a change in the barrier for electrons between insulators was no better than predicting none.", "caveats": ["By our own rule, a cell is partly crystallised if its cations' strongest Bragg peak is over half a perfect crystal's. Glassy ones have 0.15 to 0.4 of it, and some lie between.", "The hybrid's gaps of these glasses can miss those of real films by about 2 eV either way. Silica's is 9.9 eV against a measured 8.9 (Afanas'ev and Stesmans, 2000), and MgO's barriers on GaN are 2.3 eV for holes and 0.1 for electrons, against a measured 1.2 and 2.8 (Supardan and colleagues, 2019)."], "against_photoemission": "This very pair wasn't compared. In the check's HfO₂ on GaN, the barrier for holes is 0.31 eV above the median of 2 series of measurements (whose values span 1.3 eV). This design may miss by another amount.", "quench_ps": 13.8, "partly_crystallised": false, "strongest_bragg_peak_of_the_cations": 0.266, "barriers_ev": {"electrons": 0.497, "holes": 1.333}, "r2scan_gap_at_one_k_point_ev": 2.424, "largest_force_left_ev_angstrom": 0.076, "structure_from_learned_potential": {"lattice_angstrom": [[9.567, 5.524, 0.0], [-9.567, 5.524, 0.0], [0.0, 0.0, 47.091]], "sites_fractional": [["Ga", 0.0038, 0.5026, 0.5938], ["Ga", 0.1696, 0.8336, 0.5959], ["Ga", 0.005, 0.0021, 0.5979], ["Ga", 0.1693, 0.3337, 0.5949], ["Ga", 0.3378, 0.6658, 0.5954], ["Ga", 0.3355, 0.1681, 0.5955], ["Ga", 0.5038, 0.5015, 0.5955], ["Ga", 0.674, 0.8382, 0.5967], ["Ga", 0.5046, 0.0013, 0.5969], ["Ga", 0.6697, 0.334, 0.5945], ["Ga", 0.8356, 0.6708, 0.5947], ["Ga", 0.8392, 0.1677, 0.5965], ["N", 0.1715, 0.6686, 0.5816], ["N", 0.3371, 0.0008, 0.5828], ["N", 0.1702, 0.1675, 0.582], ["N", 0.3375, 0.5, 0.5819], ["N", 0.5047, 0.8352, 0.5832], ["N", 0.5033, 0.3345, 0.582], ["N", 0.6682, 0.6694, 0.5819], ["N", 0.8387, 0.0024, 0.5824], ["N", 0.6707, 0.1674, 0.5825], ["N", 0.8352, 0.5018, 0.5817], ["N", 0.0045, 0.835, 0.5826], ["N", 0.0019, 0.3348, 0.582], ["Ga", 0.1676, 0.6674, 0.5405], ["Ga", 0.334, 1.0, 0.5411], ["Ga", 0.1666, 0.166, 0.5409], ["Ga", 0.3339, 0.5, 0.5406], ["Ga", 0.5011, 0.8338, 0.5413], ["Ga", 0.5002, 0.3335, 0.5406], ["Ga", 0.6666, 0.6673, 0.5407], ["Ga", 0.8342, 0.0002, 0.5412], ["Ga", 0.6672, 0.1663, 0.5409], ["Ga", 0.8334, 0.5004, 0.5404], ["Ga", 0.001, 0.8342, 0.5411], ["Ga", 0.9998, 0.333, 0.5406], ["N", 0.0, 0.5, 0.5271], ["N", 0.1667, 0.8333, 0.5271], ["N", 0.0, 0.0, 0.5271], ["N", 0.1667, 0.3333, 0.5271], ["N", 0.3333, 0.6667, 0.5271], ["N", 0.3333, 0.1667, 0.5271], ["N", 0.5, 0.5, 0.5271], ["N", 0.6667, 0.8333, 0.5271], ["N", 0.5, 0.0, 0.5271], ["N", 0.6667, 0.3333, 0.5271], ["N", 0.8333, 0.6667, 0.5271], ["N", 0.8333, 0.1667, 0.5271], ["Ga", 0.0, 0.5, 0.4855], ["Ga", 0.1667, 0.8333, 0.4855], ["Ga", 0.0, 0.0, 0.4855], ["Ga", 0.1667, 0.3333, 0.4855], ["Ga", 0.3333, 0.6667, 0.4855], ["Ga", 0.3333, 0.1667, 0.4855], ["Ga", 0.5, 0.5, 0.4855], ["Ga", 0.6667, 0.8333, 0.4855], ["Ga", 0.5, 0.0, 0.4855], ["Ga", 0.6667, 0.3333, 0.4855], ["Ga", 0.8333, 0.6667, 0.4855], ["Ga", 0.8333, 0.1667, 0.4855], ["N", 0.1667, 0.6667, 0.4719], ["N", 0.3333, 1.0, 0.4719], ["N", 0.1667, 0.1667, 0.4719], ["N", 0.3333, 0.5, 0.4719], ["N", 0.5, 0.8333, 0.4719], ["N", 0.5, 0.3333, 0.4719], ["N", 0.6667, 0.6667, 0.4719], ["N", 0.8333, 1.0, 0.4719], ["N", 0.6667, 0.1667, 0.4719], ["N", 0.8333, 0.5, 0.4719], ["N", 0.0, 0.8333, 0.4719], ["N", 1.0, 0.3333, 0.4719], ["Ga", 0.1667, 0.6667, 0.4304], ["Ga", 0.3333, 1.0, 0.4304], ["Ga", 0.1667, 0.1667, 0.4304], ["Ga", 0.3333, 0.5, 0.4304], ["Ga", 0.5, 0.8333, 0.4304], ["Ga", 0.5, 0.3333, 0.4304], ["Ga", 0.6667, 0.6667, 0.4304], ["Ga", 0.8333, 1.0, 0.4304], ["Ga", 0.6667, 0.1667, 0.4304], ["Ga", 0.8333, 0.5, 0.4304], ["Ga", 0.0, 0.8333, 0.4304], ["Ga", 1.0, 0.3333, 0.4304], ["N", 0.0, 0.5, 0.4168], ["N", 0.1667, 0.8333, 0.4168], ["N", 0.0, 0.0, 0.4168], ["N", 0.1667, 0.3333, 0.4168], ["N", 0.3333, 0.6667, 0.4168], ["N", 0.3333, 0.1667, 0.4168], ["N", 0.5, 0.5, 0.4168], ["N", 0.6667, 0.8333, 0.4168], ["N", 0.5, 0.0, 0.4168], ["N", 0.6667, 0.3333, 0.4168], ["N", 0.8333, 0.6667, 0.4168], ["N", 0.8333, 0.1667, 0.4168], ["Ga", 0.0, 0.5, 0.3752], ["Ga", 0.1667, 0.8333, 0.3752], ["Ga", 0.0, 0.0, 0.3752], ["Ga", 0.1667, 0.3333, 0.3752], ["Ga", 0.3333, 0.6667, 0.3752], ["Ga", 0.3333, 0.1667, 0.3752], ["Ga", 0.5, 0.5, 0.3752], ["Ga", 0.6667, 0.8333, 0.3752], ["Ga", 0.5, 0.0, 0.3752], ["Ga", 0.6667, 0.3333, 0.3752], ["Ga", 0.8333, 0.6667, 0.3752], ["Ga", 0.8333, 0.1667, 0.3752], ["N", 0.1667, 0.6667, 0.3616], ["N", 0.3333, 1.0, 0.3616], ["N", 0.1667, 0.1667, 0.3616], ["N", 0.3333, 0.5, 0.3616], ["N", 0.5, 0.8333, 0.3616], ["N", 0.5, 0.3333, 0.3616], ["N", 0.6667, 0.6667, 0.3616], ["N", 0.8333, 1.0, 0.3616], ["N", 0.6667, 0.1667, 0.3616], ["N", 0.8333, 0.5, 0.3616], ["N", 0.0, 0.8333, 0.3616], ["N", 1.0, 0.3333, 0.3616], ["H", 0.3333, 1.0, 0.34], ["H", 0.1667, 0.1667, 0.34], ["H", 0.3333, 0.5, 0.34], ["H", 0.5, 0.8333, 0.34], ["H", 0.6667, 0.6667, 0.34], ["H", 0.6667, 0.1667, 0.34], ["H", 0.8333, 0.5, 0.34], ["H", 0.0, 0.8333, 0.34], ["H", 1.0, 0.3333, 0.34], ["Ga", 0.9967, 0.4992, 0.0014], ["Ga", 0.1627, 0.8275, 0.0004], ["Ga", 0.9968, 0.995, 0.9994], ["Ga", 0.159, 0.3245, 0.9979], ["Ga", 0.3298, 0.6609, 0.998], ["Ga", 0.3277, 0.1665, 0.0015], ["Ga", 0.4993, 0.4952, 0.9994], ["Ga", 0.6629, 0.8272, 0.0013], ["Ga", 0.4929, 0.9973, 0.0022], ["Ga", 0.6645, 0.332, 0.9994], ["Ga", 0.8309, 0.6631, 0.0012], ["Ga", 0.827, 0.1599, 0.0023], ["N", 0.1672, 0.6641, 0.0135], ["N", 0.3263, 0.997, 0.0142], ["N", 0.1597, 0.1629, 0.0139], ["N", 0.3275, 0.4928, 0.0119], ["N", 0.4941, 0.8287, 0.0135], ["N", 0.4971, 0.3299, 0.0137], ["N", 0.6639, 0.6622, 0.0143], ["N", 0.8304, 0.9942, 0.014], ["N", 0.6611, 0.1642, 0.0142], ["N", 0.8306, 0.4971, 0.0146], ["N", 0.9991, 0.8306, 0.0138], ["N", 0.9963, 0.33, 0.0133], ["Ga", 0.1675, 0.6667, 0.055], ["Ga", 0.3321, 0.9996, 0.0554], ["Ga", 0.1654, 0.1666, 0.0551], ["Ga", 0.3323, 0.4988, 0.054], ["Ga", 0.4989, 0.8322, 0.055], ["Ga", 0.5001, 0.3333, 0.055], ["Ga", 0.6663, 0.6658, 0.0553], ["Ga", 0.8334, 0.9989, 0.0553], ["Ga", 0.666, 0.1672, 0.0554], ["Ga", 0.8329, 0.4996, 0.0554], ["Ga", 0.0001, 0.8333, 0.0551], ["Ga", 0.0004, 0.3332, 0.0549], ["N", 0.0, 0.5, 0.0687], ["N", 0.1667, 0.8333, 0.0687], ["N", 0.0, 0.0, 0.0687], ["N", 0.1667, 0.3333, 0.0687], ["N", 0.3333, 0.6667, 0.0687], ["N", 0.3333, 0.1667, 0.0687], ["N", 0.5, 0.5, 0.0687], ["N", 0.6667, 0.8333, 0.0687], ["N", 0.5, 0.0, 0.0687], ["N", 0.6667, 0.3333, 0.0687], ["N", 0.8333, 0.6667, 0.0687], ["N", 0.8333, 0.1667, 0.0687], ["Ga", 0.0, 0.5, 0.1103], ["Ga", 0.1667, 0.8333, 0.1103], ["Ga", 0.0, 0.0, 0.1103], ["Ga", 0.1667, 0.3333, 0.1103], ["Ga", 0.3333, 0.6667, 0.1103], ["Ga", 0.3333, 0.1667, 0.1103], ["Ga", 0.5, 0.5, 0.1103], ["Ga", 0.6667, 0.8333, 0.1103], ["Ga", 0.5, 0.0, 0.1103], ["Ga", 0.6667, 0.3333, 0.1103], ["Ga", 0.8333, 0.6667, 0.1103], ["Ga", 0.8333, 0.1667, 0.1103], ["N", 0.1667, 0.6667, 0.1239], ["N", 0.3333, 1.0, 0.1239], ["N", 0.1667, 0.1667, 0.1239], ["N", 0.3333, 0.5, 0.1239], ["N", 0.5, 0.8333, 0.1239], ["N", 0.5, 0.3333, 0.1239], ["N", 0.6667, 0.6667, 0.1239], ["N", 0.8333, 1.0, 0.1239], ["N", 0.6667, 0.1667, 0.1239], ["N", 0.8333, 0.5, 0.1239], ["N", 0.0, 0.8333, 0.1239], ["N", 1.0, 0.3333, 0.1239], ["Ga", 0.1667, 0.6667, 0.1655], ["Ga", 0.3333, 1.0, 0.1655], ["Ga", 0.1667, 0.1667, 0.1655], ["Ga", 0.3333, 0.5, 0.1655], ["Ga", 0.5, 0.8333, 0.1655], ["Ga", 0.5, 0.3333, 0.1655], ["Ga", 0.6667, 0.6667, 0.1655], ["Ga", 0.8333, 1.0, 0.1655], ["Ga", 0.6667, 0.1667, 0.1655], ["Ga", 0.8333, 0.5, 0.1655], ["Ga", 0.0, 0.8333, 0.1655], ["Ga", 1.0, 0.3333, 0.1655], ["N", 0.0, 0.5, 0.1791], ["N", 0.1667, 0.8333, 0.1791], ["N", 0.0, 0.0, 0.1791], ["N", 0.1667, 0.3333, 0.1791], ["N", 0.3333, 0.6667, 0.1791], ["N", 0.3333, 0.1667, 0.1791], ["N", 0.5, 0.5, 0.1791], ["N", 0.6667, 0.8333, 0.1791], ["N", 0.5, 0.0, 0.1791], ["N", 0.6667, 0.3333, 0.1791], ["N", 0.8333, 0.6667, 0.1791], ["N", 0.8333, 0.1667, 0.1791], ["Ga", 0.0, 0.5, 0.2206], ["Ga", 0.1667, 0.8333, 0.2206], ["Ga", 0.0, 0.0, 0.2206], ["Ga", 0.1667, 0.3333, 0.2206], ["Ga", 0.3333, 0.6667, 0.2206], ["Ga", 0.3333, 0.1667, 0.2206], ["Ga", 0.5, 0.5, 0.2206], ["Ga", 0.6667, 0.8333, 0.2206], ["Ga", 0.5, 0.0, 0.2206], ["Ga", 0.6667, 0.3333, 0.2206], ["Ga", 0.8333, 0.6667, 0.2206], ["Ga", 0.8333, 0.1667, 0.2206], ["N", 0.1667, 0.6667, 0.2342], ["N", 0.3333, 1.0, 0.2342], ["N", 0.1667, 0.1667, 0.2342], ["N", 0.3333, 0.5, 0.2342], ["N", 0.5, 0.8333, 0.2342], ["N", 0.5, 0.3333, 0.2342], ["N", 0.6667, 0.6667, 0.2342], ["N", 0.8333, 1.0, 0.2342], ["N", 0.6667, 0.1667, 0.2342], ["N", 0.8333, 0.5, 0.2342], ["N", 0.0, 0.8333, 0.2342], ["N", 1.0, 0.3333, 0.2342], ["H", 0.3333, 1.0, 0.2559], ["H", 0.1667, 0.1667, 0.2559], ["H", 0.3333, 0.5, 0.2559], ["H", 0.5, 0.8333, 0.2559], ["H", 0.6667, 0.6667, 0.2559], ["H", 0.6667, 0.1667, 0.2559], ["H", 0.8333, 0.5, 0.2559], ["H", 0.0, 0.8333, 0.2559], ["H", 1.0, 0.3333, 0.2559], ["O", 0.5176, 0.4981, 0.6351], ["O", 0.8094, 0.1473, 0.9634], ["O", 0.0461, 0.8377, 0.742], ["O", 0.9822, 0.6414, 0.688], ["In", 0.3148, 0.3927, 0.8696], ["O", 0.7546, 0.2541, 0.8576], ["Hf", 0.1486, 0.4897, 0.7635], ["Hf", 0.1842, 0.6587, 0.6563], ["O", 0.0572, 0.1684, 0.689], ["O", 0.1979, 0.1896, 0.8476], ["O", 0.6393, 0.8195, 0.9625], ["O", 0.6938, 0.8377, 0.6359], ["O", 0.2509, 0.2391, 0.9016], ["O", 0.8533, 0.1905, 0.8024], ["Hf", 0.0271, 0.1715, 0.8235], ["O", 0.8228, 0.8092, 0.6873], ["Hf", 0.8401, 0.5182, 0.656], ["Hf", 0.3059, 0.3149, 0.7696], ["O", 0.2361, 0.9872, 0.6987], ["O", 0.1149, 0.8119, 0.8054], ["O", 0.0206, 0.0075, 0.6358], ["O", 0.4919, 0.4381, 0.7869], ["O", 0.954, 0.3572, 0.7478], ["Hf", 0.9518, 0.3615, 0.8803], ["In", 0.9535, 0.3232, 0.9424], ["O", 0.3301, 0.1659, 0.7964], ["O", 0.2589, 0.7474, 0.8408], ["Hf", 0.6605, 0.5977, 0.8739], ["Hf", 0.9582, 0.4655, 0.7127], ["In", 0.8788, 0.0085, 0.6623], ["O", 0.3472, 0.3337, 0.6834], ["O", 0.4346, 0.3055, 0.7385], ["O", 0.1602, 0.3374, 0.6331], ["Hf", 0.6544, 0.6744, 0.6605], ["O", 0.7192, 0.4494, 0.7921], ["O", 0.8449, 0.6702, 0.9625], ["Hf", 0.3155, 0.8282, 0.8024], ["O", 0.8976, 0.9532, 0.9083], ["O", 0.5186, 0.1776, 0.6795], ["Hf", 0.8191, 0.3398, 0.7832], ["In", 0.6352, 0.9906, 0.943], ["O", 0.4756, 0.0026, 0.9626], ["O", 0.5231, 0.9503, 0.7982], ["O", 0.8166, 0.6569, 0.6339], ["O", 0.3038, 0.7651, 0.9032], ["O", 0.6688, 0.2637, 0.7504], ["O", 0.9837, 0.6665, 0.9173], ["O", 0.6993, 0.6451, 0.7411], ["Hf", 0.5158, 0.3123, 0.8171], ["O", 0.2555, 0.4237, 0.7426], ["O", 0.9922, 0.9792, 0.9602], ["O", 0.5588, 0.9401, 0.8577], ["O", 0.0036, 0.5305, 0.6333], ["In", 0.5207, 0.8451, 0.6963], ["O", 0.1153, 0.283, 0.9589], ["Hf", 0.1568, 0.6567, 0.9317], ["O", 0.0122, 0.0118, 0.8025], ["In", 0.3355, 0.0013, 0.6585], ["In", 0.2359, 0.1645, 0.7111], ["O", 0.1454, 0.9832, 0.9169], ["O", 0.1569, 0.1261, 0.7514], ["O", 0.4198, 0.0957, 0.9059], ["Hf", 0.1808, 0.3523, 0.6722], ["O", 0.0219, 0.5409, 0.8557], ["O", 0.3376, 0.5711, 0.85], ["O", 0.737, 0.6673, 0.915], ["Hf", 0.6305, 0.4485, 0.7534], ["O", 0.1256, 0.4921, 0.6852], ["O", 0.2827, 0.6463, 0.7909], ["O", 0.4432, 0.5672, 0.898], ["O", 0.0126, 0.4873, 0.7973], ["O", 0.8308, 0.1598, 0.6357], ["O", 0.6852, 0.0934, 0.9042], ["O", 0.51, 0.6685, 0.6853], ["O", 0.0057, 0.5094, 0.9622], ["O", 0.1892, 0.8273, 0.6355], ["O", 0.8258, 0.3489, 0.6821], ["O", 0.9704, 0.2106, 0.9054], ["O", 0.1354, 0.904, 0.8635], ["Hf", 0.2682, 0.092, 0.876], ["O", 0.3026, 0.155, 0.9626], ["Hf", 0.5014, 0.3346, 0.6605], ["O", 0.0977, 0.4807, 0.9099], ["O", 0.3115, 0.8064, 0.6855], ["Hf", 0.4329, 0.747, 0.8757], ["Hf", 0.2376, 0.8387, 0.7248], ["O", 0.3222, 0.6496, 0.6342], ["Hf", 0.6803, 0.0858, 0.8287], ["O", 0.8464, 0.0639, 0.8484], ["Hf", 0.3159, 0.0138, 0.942], ["Hf", 0.75, 0.9623, 0.8847], ["Hf", 0.9373, 0.8164, 0.9309], ["Hf", 0.8691, 0.7131, 0.7187], ["O", 0.5138, 0.4433, 0.848], ["O", 0.6229, 0.2078, 0.8066], ["O", 0.6785, 0.3591, 0.9613], ["O", 0.5121, 0.5124, 0.9609], ["Hf", 0.1624, 0.5258, 0.8286], ["O", 0.4625, 0.1823, 0.8551], ["O", 0.3597, 0.1779, 0.6347], ["O", 0.8381, 0.6588, 0.854], ["O", 0.6797, 0.3394, 0.6353], ["O", 0.3006, 0.9389, 0.7654], ["O", 0.6752, 0.5079, 0.6799], ["In", 0.5256, 0.0692, 0.7613], ["Hf", 0.4962, 0.6482, 0.9381], ["Hf", 0.7687, 0.5009, 0.9322], ["O", 0.6284, 0.4127, 0.8983], ["O", 0.7057, 0.0224, 0.6849], ["Hf", 0.0832, 0.1385, 0.9279], ["O", 0.5725, 0.8298, 0.9113], ["O", 0.6492, 0.7696, 0.8658], ["Hf", 0.1326, 0.9742, 0.7784], ["O", 0.8187, 0.3638, 0.9115], ["O", 0.453, 0.9101, 0.731], ["O", 0.3274, 0.6499, 0.9573], ["O", 0.5165, 0.0179, 0.6365], ["O", 0.1759, 0.8231, 0.96], ["Hf", 0.6135, 0.225, 0.8889], ["O", 0.0791, 0.3432, 0.8513], ["Hf", 0.0354, 0.7283, 0.8448], ["O", 0.1435, 0.632, 0.7355], ["O", 0.1662, 0.3532, 0.7977], ["O", 0.8334, 0.5192, 0.7338], ["Hf", 0.6848, 0.163, 0.6611]]}, "structure_after_r2scan": {"lattice_angstrom": [[9.567, 5.524, 0.0], [-9.567, 5.524, 0.0], [0.0, 0.0, 47.091]], "sites_fractional": [["Ga", 0.0012, 0.5022, 0.5939], ["Ga", 0.1676, 0.833, 0.5954], ["Ga", 0.0031, 0.0018, 0.5978], ["Ga", 0.167, 0.3332, 0.5951], ["Ga", 0.3347, 0.6649, 0.5954], ["Ga", 0.3347, 0.1687, 0.5956], ["Ga", 0.5008, 0.4997, 0.5962], ["Ga", 0.6704, 0.8363, 0.5961], ["Ga", 0.5026, 0.0012, 0.5967], ["Ga", 0.6672, 0.3332, 0.5949], ["Ga", 0.833, 0.6697, 0.5947], ["Ga", 0.8356, 0.1672, 0.5959], ["N", 0.1691, 0.6676, 0.5815], ["N", 0.3353, 0.001, 0.5827], ["N", 0.1687, 0.1675, 0.5822], ["N", 0.3355, 0.4994, 0.5821], ["N", 0.5018, 0.8343, 0.5831], ["N", 0.5021, 0.3347, 0.5821], ["N", 0.6652, 0.6674, 0.582], ["N", 0.8363, 0.0016, 0.5823], ["N", 0.6682, 0.1674, 0.5823], ["N", 0.8328, 0.5009, 0.5818], ["N", 0.0018, 0.8344, 0.5825], ["N", 0.0002, 0.3347, 0.5821], ["Ga", 0.1673, 0.6672, 0.5404], ["Ga", 0.3339, 0.0003, 0.5411], ["Ga", 0.1666, 0.1663, 0.541], ["Ga", 0.3339, 0.4999, 0.5408], ["Ga", 0.5005, 0.8337, 0.5412], ["Ga", 0.5001, 0.3337, 0.5407], ["Ga", 0.6661, 0.6668, 0.5408], ["Ga", 0.8341, 0.0001, 0.5411], ["Ga", 0.6669, 0.1666, 0.5408], ["Ga", 0.833, 0.5002, 0.5404], ["Ga", 0.0005, 0.8341, 0.541], ["Ga", 0.9998, 0.3331, 0.5406], ["N", 0.0, 0.5, 0.5271], ["N", 0.1667, 0.8333, 0.5271], ["N", 0.0, 0.0, 0.5271], ["N", 0.1667, 0.3333, 0.5271], ["N", 0.3333, 0.6667, 0.5271], ["N", 0.3333, 0.1667, 0.5271], ["N", 0.5, 0.5, 0.5271], ["N", 0.6667, 0.8333, 0.5271], ["N", 0.5, 0.0, 0.5271], ["N", 0.6667, 0.3333, 0.5271], ["N", 0.8333, 0.6667, 0.5271], ["N", 0.8333, 0.1667, 0.5271], ["Ga", 0.0, 0.5, 0.4855], ["Ga", 0.1667, 0.8333, 0.4855], ["Ga", 0.0, 0.0, 0.4855], ["Ga", 0.1667, 0.3333, 0.4855], ["Ga", 0.3333, 0.6667, 0.4855], ["Ga", 0.3333, 0.1667, 0.4855], ["Ga", 0.5, 0.5, 0.4855], ["Ga", 0.6667, 0.8333, 0.4855], ["Ga", 0.5, 0.0, 0.4855], ["Ga", 0.6667, 0.3333, 0.4855], ["Ga", 0.8333, 0.6667, 0.4855], ["Ga", 0.8333, 0.1667, 0.4855], ["N", 0.1667, 0.6667, 0.4719], ["N", 0.3333, 1.0, 0.4719], ["N", 0.1667, 0.1667, 0.4719], ["N", 0.3333, 0.5, 0.4719], ["N", 0.5, 0.8333, 0.4719], ["N", 0.5, 0.3333, 0.4719], ["N", 0.6667, 0.6667, 0.4719], ["N", 0.8333, 1.0, 0.4719], ["N", 0.6667, 0.1667, 0.4719], ["N", 0.8333, 0.5, 0.4719], ["N", 0.0, 0.8333, 0.4719], ["N", 1.0, 0.3333, 0.4719], ["Ga", 0.1667, 0.6667, 0.4304], ["Ga", 0.3333, 1.0, 0.4304], ["Ga", 0.1667, 0.1667, 0.4304], ["Ga", 0.3333, 0.5, 0.4304], ["Ga", 0.5, 0.8333, 0.4304], ["Ga", 0.5, 0.3333, 0.4304], ["Ga", 0.6667, 0.6667, 0.4304], ["Ga", 0.8333, 1.0, 0.4304], ["Ga", 0.6667, 0.1667, 0.4304], ["Ga", 0.8333, 0.5, 0.4304], ["Ga", 0.0, 0.8333, 0.4304], ["Ga", 1.0, 0.3333, 0.4304], ["N", 0.0, 0.5, 0.4168], ["N", 0.1667, 0.8333, 0.4168], ["N", 0.0, 0.0, 0.4168], ["N", 0.1667, 0.3333, 0.4168], ["N", 0.3333, 0.6667, 0.4168], ["N", 0.3333, 0.1667, 0.4168], ["N", 0.5, 0.5, 0.4168], ["N", 0.6667, 0.8333, 0.4168], ["N", 0.5, 0.0, 0.4168], ["N", 0.6667, 0.3333, 0.4168], ["N", 0.8333, 0.6667, 0.4168], ["N", 0.8333, 0.1667, 0.4168], ["Ga", 0.0, 0.5, 0.3752], ["Ga", 0.1667, 0.8333, 0.3752], ["Ga", 0.0, 0.0, 0.3752], ["Ga", 0.1667, 0.3333, 0.3752], ["Ga", 0.3333, 0.6667, 0.3752], ["Ga", 0.3333, 0.1667, 0.3752], ["Ga", 0.5, 0.5, 0.3752], ["Ga", 0.6667, 0.8333, 0.3752], ["Ga", 0.5, 0.0, 0.3752], ["Ga", 0.6667, 0.3333, 0.3752], ["Ga", 0.8333, 0.6667, 0.3752], ["Ga", 0.8333, 0.1667, 0.3752], ["N", 0.1667, 0.6667, 0.3616], ["N", 0.3333, 1.0, 0.3616], ["N", 0.1667, 0.1667, 0.3616], ["N", 0.3333, 0.5, 0.3616], ["N", 0.5, 0.8333, 0.3616], ["N", 0.5, 0.3333, 0.3616], ["N", 0.6667, 0.6667, 0.3616], ["N", 0.8333, 1.0, 0.3616], ["N", 0.6667, 0.1667, 0.3616], ["N", 0.8333, 0.5, 0.3616], ["N", 0.0, 0.8333, 0.3616], ["N", 1.0, 0.3333, 0.3616], ["H", 0.3333, 1.0, 0.34], ["H", 0.1667, 0.1667, 0.34], ["H", 0.3333, 0.5, 0.34], ["H", 0.5, 0.8333, 0.34], ["H", 0.6667, 0.6667, 0.34], ["H", 0.6667, 0.1667, 0.34], ["H", 0.8333, 0.5, 0.34], ["H", 0.0, 0.8333, 0.34], ["H", 1.0, 0.3333, 0.34], ["Ga", 0.9987, 0.5025, 0.0008], ["Ga", 0.1655, 0.8312, 0.9997], ["Ga", 0.9995, 0.998, 0.9994], ["Ga", 0.1617, 0.3276, 0.9979], ["Ga", 0.3323, 0.6639, 0.9983], ["Ga", 0.3303, 0.1699, 0.0013], ["Ga", 0.5015, 0.4988, 0.9992], ["Ga", 0.6651, 0.8301, 0.0014], ["Ga", 0.496, 0.0003, 0.0021], ["Ga", 0.6674, 0.3355, 0.9989], ["Ga", 0.834, 0.6665, 0.0009], ["Ga", 0.8296, 0.1632, 0.0021], ["N", 0.169, 0.6673, 0.0132], ["N", 0.329, 0.0002, 0.0139], ["N", 0.1622, 0.1659, 0.0138], ["N", 0.3299, 0.4959, 0.0119], ["N", 0.4961, 0.8314, 0.0136], ["N", 0.5001, 0.3333, 0.0134], ["N", 0.6667, 0.6651, 0.0141], ["N", 0.833, 0.9971, 0.0139], ["N", 0.6639, 0.1674, 0.014], ["N", 0.833, 0.5, 0.0144], ["N", 0.0019, 0.8337, 0.0137], ["N", 0.9988, 0.3335, 0.0131], ["Ga", 0.1676, 0.6671, 0.0548], ["Ga", 0.3322, 0.9999, 0.0553], ["Ga", 0.1656, 0.1668, 0.055], ["Ga", 0.3326, 0.4991, 0.0541], ["Ga", 0.499, 0.8325, 0.0551], ["Ga", 0.5006, 0.3338, 0.0548], ["Ga", 0.6667, 0.6661, 0.0552], ["Ga", 0.8338, 0.9993, 0.0553], ["Ga", 0.6663, 0.1676, 0.0553], ["Ga", 0.8331, 0.4999, 0.0552], ["Ga", 0.0005, 0.8337, 0.055], ["Ga", 0.0008, 0.3339, 0.0548], ["N", 0.0, 0.5, 0.0687], ["N", 0.1667, 0.8333, 0.0687], ["N", 0.0, 0.0, 0.0687], ["N", 0.1667, 0.3333, 0.0687], ["N", 0.3333, 0.6667, 0.0687], ["N", 0.3333, 0.1667, 0.0687], ["N", 0.5, 0.5, 0.0687], ["N", 0.6667, 0.8333, 0.0687], ["N", 0.5, 0.0, 0.0687], ["N", 0.6667, 0.3333, 0.0687], ["N", 0.8333, 0.6667, 0.0687], ["N", 0.8333, 0.1667, 0.0687], ["Ga", 0.0, 0.5, 0.1103], ["Ga", 0.1667, 0.8333, 0.1103], ["Ga", 0.0, 0.0, 0.1103], ["Ga", 0.1667, 0.3333, 0.1103], ["Ga", 0.3333, 0.6667, 0.1103], ["Ga", 0.3333, 0.1667, 0.1103], ["Ga", 0.5, 0.5, 0.1103], ["Ga", 0.6667, 0.8333, 0.1103], ["Ga", 0.5, 0.0, 0.1103], ["Ga", 0.6667, 0.3333, 0.1103], ["Ga", 0.8333, 0.6667, 0.1103], ["Ga", 0.8333, 0.1667, 0.1103], ["N", 0.1667, 0.6667, 0.1239], ["N", 0.3333, 1.0, 0.1239], ["N", 0.1667, 0.1667, 0.1239], ["N", 0.3333, 0.5, 0.1239], ["N", 0.5, 0.8333, 0.1239], ["N", 0.5, 0.3333, 0.1239], ["N", 0.6667, 0.6667, 0.1239], ["N", 0.8333, 1.0, 0.1239], ["N", 0.6667, 0.1667, 0.1239], ["N", 0.8333, 0.5, 0.1239], ["N", 0.0, 0.8333, 0.1239], ["N", 1.0, 0.3333, 0.1239], ["Ga", 0.1667, 0.6667, 0.1655], ["Ga", 0.3333, 1.0, 0.1655], ["Ga", 0.1667, 0.1667, 0.1655], ["Ga", 0.3333, 0.5, 0.1655], ["Ga", 0.5, 0.8333, 0.1655], ["Ga", 0.5, 0.3333, 0.1655], ["Ga", 0.6667, 0.6667, 0.1655], ["Ga", 0.8333, 1.0, 0.1655], ["Ga", 0.6667, 0.1667, 0.1655], ["Ga", 0.8333, 0.5, 0.1655], ["Ga", 0.0, 0.8333, 0.1655], ["Ga", 1.0, 0.3333, 0.1655], ["N", 0.0, 0.5, 0.1791], ["N", 0.1667, 0.8333, 0.1791], ["N", 0.0, 0.0, 0.1791], ["N", 0.1667, 0.3333, 0.1791], ["N", 0.3333, 0.6667, 0.1791], ["N", 0.3333, 0.1667, 0.1791], ["N", 0.5, 0.5, 0.1791], ["N", 0.6667, 0.8333, 0.1791], ["N", 0.5, 0.0, 0.1791], ["N", 0.6667, 0.3333, 0.1791], ["N", 0.8333, 0.6667, 0.1791], ["N", 0.8333, 0.1667, 0.1791], ["Ga", 0.0, 0.5, 0.2206], ["Ga", 0.1667, 0.8333, 0.2206], ["Ga", 0.0, 0.0, 0.2206], ["Ga", 0.1667, 0.3333, 0.2206], ["Ga", 0.3333, 0.6667, 0.2206], ["Ga", 0.3333, 0.1667, 0.2206], ["Ga", 0.5, 0.5, 0.2206], ["Ga", 0.6667, 0.8333, 0.2206], ["Ga", 0.5, 0.0, 0.2206], ["Ga", 0.6667, 0.3333, 0.2206], ["Ga", 0.8333, 0.6667, 0.2206], ["Ga", 0.8333, 0.1667, 0.2206], ["N", 0.1667, 0.6667, 0.2342], ["N", 0.3333, 1.0, 0.2342], ["N", 0.1667, 0.1667, 0.2342], ["N", 0.3333, 0.5, 0.2342], ["N", 0.5, 0.8333, 0.2342], ["N", 0.5, 0.3333, 0.2342], ["N", 0.6667, 0.6667, 0.2342], ["N", 0.8333, 1.0, 0.2342], ["N", 0.6667, 0.1667, 0.2342], ["N", 0.8333, 0.5, 0.2342], ["N", 0.0, 0.8333, 0.2342], ["N", 1.0, 0.3333, 0.2342], ["H", 0.3333, 1.0, 0.2559], ["H", 0.1667, 0.1667, 0.2559], ["H", 0.3333, 0.5, 0.2559], ["H", 0.5, 0.8333, 0.2559], ["H", 0.6667, 0.6667, 0.2559], ["H", 0.6667, 0.1667, 0.2559], ["H", 0.8333, 0.5, 0.2559], ["H", 0.0, 0.8333, 0.2559], ["H", 1.0, 0.3333, 0.2559], ["O", 0.5105, 0.4929, 0.636], ["O", 0.8163, 0.1518, 0.9632], ["O", 0.058, 0.8526, 0.7409], ["O", 0.9807, 0.6418, 0.6871], ["In", 0.3323, 0.4034, 0.8693], ["O", 0.7702, 0.2622, 0.8576], ["Hf", 0.1593, 0.4973, 0.7633], ["Hf", 0.1785, 0.6602, 0.6562], ["O", 0.0299, 0.1698, 0.6874], ["O", 0.2174, 0.2006, 0.8465], ["O", 0.6435, 0.8245, 0.9626], ["O", 0.6847, 0.8322, 0.6353], ["O", 0.2617, 0.2475, 0.901], ["O", 0.8691, 0.2023, 0.8021], ["Hf", 0.0445, 0.1859, 0.8228], ["O", 0.823, 0.8114, 0.6864], ["Hf", 0.8345, 0.515, 0.6562], ["Hf", 0.3301, 0.3287, 0.7643], ["O", 0.2219, 0.9745, 0.6958], ["O", 0.1347, 0.8295, 0.8052], ["O", 0.0135, 0.0064, 0.6358], ["O", 0.5013, 0.4495, 0.7875], ["O", 0.9624, 0.3676, 0.7482], ["Hf", 0.9675, 0.3708, 0.8798], ["In", 0.9607, 0.3267, 0.9419], ["O", 0.3424, 0.1744, 0.7938], ["O", 0.2743, 0.7565, 0.8395], ["Hf", 0.6797, 0.6097, 0.8738], ["Hf", 0.9597, 0.4694, 0.713], ["In", 0.8629, 0.0058, 0.6599], ["O", 0.323, 0.3056, 0.6849], ["O", 0.4718, 0.3442, 0.7372], ["O", 0.1599, 0.338, 0.6335], ["Hf", 0.6524, 0.672, 0.6606], ["O", 0.7335, 0.464, 0.7942], ["O", 0.8566, 0.6761, 0.9624], ["Hf", 0.3323, 0.8392, 0.8014], ["O", 0.9113, 0.9605, 0.9084], ["O", 0.5147, 0.1749, 0.6798], ["Hf", 0.8319, 0.352, 0.7846], ["In", 0.6427, 0.9969, 0.9426], ["O", 0.4826, 0.0078, 0.9624], ["O", 0.5395, 0.9647, 0.7968], ["O", 0.8106, 0.6529, 0.6337], ["O", 0.3169, 0.7686, 0.9027], ["O", 0.6829, 0.277, 0.7519], ["O", 0.9973, 0.6738, 0.9167], ["O", 0.7202, 0.6708, 0.7424], ["Hf", 0.5284, 0.3243, 0.8168], ["O", 0.2626, 0.4331, 0.7407], ["O", 0.0039, 0.9859, 0.9602], ["O", 0.574, 0.9499, 0.8571], ["O", 0.998, 0.5291, 0.6332], ["In", 0.5175, 0.8405, 0.6957], ["O", 0.1232, 0.2895, 0.9588], ["Hf", 0.1686, 0.6627, 0.9311], ["O", 0.0277, 0.0263, 0.8015], ["In", 0.3341, 0.0007, 0.6574], ["In", 0.1681, 0.1173, 0.7061], ["O", 0.158, 0.9925, 0.9165], ["O", 0.1759, 0.1365, 0.7487], ["O", 0.4332, 0.1062, 0.9059], ["Hf", 0.1772, 0.3544, 0.6725], ["O", 0.0398, 0.5508, 0.8557], ["O", 0.3568, 0.5824, 0.849], ["O", 0.7549, 0.6754, 0.9146], ["Hf", 0.6528, 0.4753, 0.7554], ["O", 0.1229, 0.4939, 0.6851], ["O", 0.2971, 0.6575, 0.7894], ["O", 0.458, 0.5776, 0.8976], ["O", 0.0263, 0.5018, 0.7976], ["O", 0.8231, 0.1593, 0.635], ["O", 0.6961, 0.1013, 0.9041], ["O", 0.505, 0.6614, 0.6853], ["O", 0.0103, 0.5143, 0.9615], ["O", 0.185, 0.8264, 0.6347], ["O", 0.8231, 0.3491, 0.6829], ["O", 0.9802, 0.2151, 0.9048], ["O", 0.1547, 0.9124, 0.8634], ["Hf", 0.2829, 0.1019, 0.8757], ["O", 0.3125, 0.1635, 0.9623], ["Hf", 0.4909, 0.331, 0.6631], ["O", 0.1105, 0.4861, 0.9101], ["O", 0.3118, 0.807, 0.685], ["Hf", 0.4508, 0.7572, 0.8749], ["Hf", 0.2427, 0.8428, 0.7247], ["O", 0.3147, 0.6478, 0.6342], ["Hf", 0.6963, 0.095, 0.8281], ["O", 0.8639, 0.0749, 0.8481], ["Hf", 0.3266, 0.0232, 0.9417], ["Hf", 0.7683, 0.9755, 0.8847], ["Hf", 0.9518, 0.8236, 0.9309], ["Hf", 0.881, 0.7263, 0.7184], ["O", 0.5318, 0.4554, 0.8478], ["O", 0.6391, 0.2217, 0.8082], ["O", 0.6877, 0.3646, 0.9608], ["O", 0.5158, 0.52, 0.9608], ["Hf", 0.1802, 0.5362, 0.8281], ["O", 0.4759, 0.1918, 0.8548], ["O", 0.3598, 0.1801, 0.6347], ["O", 0.8572, 0.671, 0.8538], ["O", 0.676, 0.3371, 0.6356], ["O", 0.3128, 0.9463, 0.7643], ["O", 0.6694, 0.5053, 0.6799], ["In", 0.538, 0.0787, 0.7595], ["Hf", 0.5018, 0.6562, 0.9381], ["Hf", 0.7835, 0.5083, 0.932], ["O", 0.6446, 0.4224, 0.8976], ["O", 0.6988, 0.0195, 0.684], ["Hf", 0.0955, 0.146, 0.9278], ["O", 0.5864, 0.8386, 0.9109], ["O", 0.6676, 0.7816, 0.866], ["Hf", 0.1545, 0.9936, 0.7789], ["O", 0.8321, 0.3709, 0.911], ["O", 0.4599, 0.9172, 0.7297], ["O", 0.3333, 0.6564, 0.9576], ["O", 0.5145, 0.0194, 0.636], ["O", 0.1838, 0.8312, 0.9593], ["Hf", 0.6272, 0.2341, 0.8884], ["O", 0.0983, 0.3543, 0.8514], ["Hf", 0.0537, 0.7383, 0.8442], ["O", 0.1489, 0.6386, 0.7349], ["O", 0.1767, 0.3656, 0.7967], ["O", 0.8445, 0.5347, 0.7341], ["Hf", 0.6813, 0.1655, 0.6615]]}, "definitions": "The barrier for holes is the channel's valence edge less the insulator's, and that for electrons is the insulator's conduction edge less the channel's. By our own rule, the glass's valence edge passes over one filled level for every 20 anions, which in oxides usually puts it 0.2 to 0.7 eV under the highest, and with nitrogen can put it further. Its conduction edge passes over up to as many empty levels that are spread over fewer than ten atoms.", "run_times": ["r²SCAN and HSE06 on the channel's crystal (4 atoms): 11 s on 16 vCPUs (Intel Xeon).", "melt, quench and vibrations of the glass with PET-MAD, 6 runs (116 atoms): 917 to 993 s each on 4 vCPUs (Intel Xeon).", "r²SCAN relaxation of the glass in the DFT code, 6 runs (116 atoms): 308 to 1,742 s each on 16 vCPUs (AMD EPYC, Intel Xeon).", "levels of the glass in the DFT code, once with HSE06 and twice with dielectric-dependent PBE0, 6 runs (116 atoms): 641 to 808 s each on 16 vCPUs (AMD EPYC).", "melt and quench of the insulator on the channel with PET-MAD, 10 runs (293 atoms): 1,202 to 4,118 s each on 16 vCPUs (AMD EPYC).", "r²SCAN relaxation of the stack in the DFT code, 10 runs (383 atoms): 450 to 1,464 s each on 16 vCPUs (AMD EPYC, Intel Xeon)."]}